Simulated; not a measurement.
{"formula": "Na3Dy2TmTe6", "space_group": "C2/m", "property": "relaxed structure and formation energy", "method": {"name": "r²SCAN+rVV10", "program": "our DFT code"}, "notes": ["A learned potential took the relaxation's first steps, and DFT finished it. No distortion of lower symmetry was looked for, except any that an order of spins or orbitals brings, so the crystal may be unstable against one.", "The values with spin–orbit coupling rest on a further run, with no atom moved. All the others leave it out. In our tests on six compounds, our DFT code and VASP differed by 0.01 eV per atom on average in the coupling's effect on the formation energy.", "The hull is built from a list of measured and predicted phases of these elements, in the same method. Most of those were relaxed by a learned potential and then loosely by DFT, which in a few left the potential's cell as it was.", "A label such as Na1 counts that element's sites, in the structure's order.", "The formation energy is relative to bcc Na, hcp Dy (taken without spin, though weak 5d moments would lower that metal by about 20 meV per atom in r²SCAN with 4f frozen), hcp Tm (taken without spin, though weak 5d moments would lower that metal by about 25 meV per atom in r²SCAN with 4f frozen) and trigonal Te.", "Our list of phases has no other structure of this formula, so none was compared.", "Dy and Tm are calculated as trivalent, with their 4f electrons held in the core, so those moments and levels are left out. Their PAW files are pslibrary's, regenerated with an added f projector that was set by agreement with VASP.", "Holding 4f in the core leaves false steps in formation energy from one lanthanide to the next. The energy above the hull mostly cancels these steps. A frozen 4f shell overstates the lanthanides' contraction. In our r²SCAN tests against measured cells, insulators' volumes were typically 2% too large with Pr or Nd and 1 to 2% too small with Dy to Tm, against 0.5% too large with Y, La or Lu. Tm's empty 4f level may really lie below the conduction band, and narrow the gap.", "The gap in r²SCAN+rVV10 is typically 20 to 30% too narrow, by our tests.", "With spin–orbit coupling a gap in r²SCAN+rVV10 is usually too narrow, so it needn't be nearer the real one than the gap without.", "Its values with spin–orbit coupling are our DFT code's without it, plus the changes that VASP finds in r²SCAN, since our DFT code can't add it with our PAW files that hold 4f electrons in the core."], "structure": {"cell": {"a": 7.571, "b": 13.111, "c": 7.841, "beta": 108.77}, "sites": [["Na", "2a", 0, 0, 0], ["Na", "4g", 0, 0.3321, 0], ["Dy", "4h", 0, 0.1665, 0.5], ["Tm", "2d", 0, 0.5, 0.5], ["Te", "4i", 0.2478, 0, 0.7342], ["Te", "8j", 0.2432, 0.3348, 0.7341]], "relaxed_in": "r²SCAN+rVV10", "before_relaxation": {"source": "a calculated one from the Alexandria database", "space_group": "C2/m", "cell": {"a": 7.642, "b": 13.237, "c": 7.983, "beta": 108.62}, "sites": [["Na", "2a", 0, 0, 0], ["Na", "4g", 0, 0.3321, 0], ["Dy", "4h", 0, 0.1664, 0.5], ["Tm", "2d", 0, 0.5, 0.5], ["Te", "4i", 0.2467, 0, 0.7312], ["Te", "8j", 0.2422, 0.3347, 0.7309]]}}, "values": {"formation_energy_eV_per_atom": -1.56, "energy_above_hull_meV_per_atom": 0, "band_gap_eV": 1.45, "gap_is_direct": false, "least_direct_gap_eV": 2.1, "density_g_per_cm3": 5.99, "volume_Å3_per_atom": 30.7, "magnetic_order_without_4f_moments": "none", "formation_energy_with_spin_orbit_eV_per_atom": -1.546, "band_gap_with_spin_orbit_eV": 1.14, "least_direct_gap_with_spin_orbit_eV": 1.96, "dimensions_of_bonding": 3, "is_polar": false, "nearest_neighbours_Å": {"Tm–Te": 3.05, "Dy–Te": 3.07, "Na–Te": 3.2}, "neighbours": {"Na1": "6 Te (4 at 3.20 and 2 at 3.22 Å) [NaTe₆ octahedron, angles 85 to 95°]", "Na2": "6 Te (2 at 3.20 and 4 at 3.21 Å) [NaTe₆ octahedron, angles 85 to 94°]", "Dy": "6 Te at 3.07 Å [DyTe₆ octahedron]", "Tm": "6 Te at 3.05 Å [TmTe₆ octahedron]", "Te1": "1 Tm at 3.05 Å, 2 Dy at 3.07 Å and 3 Na (2 at 3.21 and 1 at 3.22 Å)", "Te2": "1 Tm at 3.05 Å, 2 Dy at 3.07 Å and 3 Na (2 at 3.20 and 1 at 3.21 Å)"}, "lowest_mixture_of_other_formulas": [{"formula": "NaDyTe2", "space_group": "R-3m", "share_of_atoms": 0.667, "formation_energy_eV_per_atom": -1.569, "structure_is_by_analogy": true}, {"formula": "NaTmTe2", "space_group": "R-3m", "share_of_atoms": 0.333, "formation_energy_eV_per_atom": -1.544, "structure_is_by_analogy": true}], "energy_above_that_mixture_meV_per_atom": 0}, "notes_on_the_results": {"notes": ["Through its 6 Te, each Na shares edges with 6 Na, 4 Dy and 2 Tm, and corners with 4 Dy and 2 Tm. Through its 6 Te, Dy shares edges with 6 Na, 3 Dy and 3 Tm, and corners with 6 Na. Through its 6 Te, Tm shares edges with 6 Na and 6 Dy, and corners with 6 Na.", "No moments survive from a start with parallel spins.", "The band gap is indirect, from Γ to the zone-boundary point k = (0, 1, 0). The least direct gap lies at a point near k = (0.01, 0.8, 0). Here k is in the reciprocal axes of the conventional cell.", "In VASP's r²SCAN, the gap with spin–orbit coupling is 1.18 eV, against 1.49 eV without it. Its band edges weren't searched for again with spin–orbit coupling, so its gap with that may be too wide."], "on_the_method": {"known_error": "On compounds with a large volume per atom in our tests, it missed measured formation enthalpies by 0.06 eV per atom and volumes by 1.7% on average. Its competing phases and elements may have used any of our builds. Put on one zero, their energies agreed within 0.13 meV per atom in nine of ten, but about one magnetic run in fifty ended in another state."}}, "run_times": {"relaxation_and_ground_state": ["The learned potential PET-OMat, first guess at the structure, which DFT may not use (12 atoms): 13 s on 4 vCPUs (AMD EPYC).", "Our DFT code, r²SCAN+rVV10 single point (12 atoms, 3×3×3 k-mesh, spin-polarised): 33 s on 4 vCPUs (Intel Xeon).", "Our DFT code, r²SCAN+rVV10 single point (12 atoms, 96 k-points): 33 s on 16 vCPUs (Intel Xeon).", "Our DFT code, r²SCAN+rVV10 relaxation (12 atoms, 3×3×3 k-mesh, 5 steps): 7 s on 16 vCPUs (Intel Xeon).", "Our DFT code, r²SCAN+rVV10 single point with band energies, 3 runs (12 atoms, 3×3×3 k-mesh): from 9 s (bands at 30 k-points) to 18 s (bands at 72 k-points) on 16 vCPUs (Intel Xeon), summing to 38 s."]}}